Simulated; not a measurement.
{"formula": "Sc5Ni4Zn", "space_group": "P4/mmm", "property": "electric field gradients and quadrupole couplings", "method": {"name": "r²SCAN", "program": "our DFT code", "known_error": "In our tests on 74 crystals, 83 quadrupole couplings of various elements lay typically 10% from the measured ones, and within 25% four times in five, though small ones can be far off."}, "notes": ["The gradients are for atoms at rest. Vzz is the tensor's principal value of largest size. A coupling is the size of eQVzz/h, for the isotope's tabulated quadrupole moment Q (Stone, IAEA, INDC(NDS)-0833, 2021). A site's number counts its element's sites in the structure's order."], "caution": "Some of these results are doubtful; see the notes after them.", "structure": {"cell": {"a": 3.163, "c": 16.146}, "sites": [["Sc", "1a", 0, 0, 0], ["Sc", "2g", 0, 0, 0.1943], ["Sc", "2g", 0, 0, 0.3875], ["Ni", "2h", 0.5, 0.5, 0.0975], ["Ni", "2h", 0.5, 0.5, 0.2933], ["Zn", "1d", 0.5, 0.5, 0.5]], "relaxed_in": "r²SCAN", "starting_structure": "a calculated one from the Alexandria database"}, "values": {"sites": {"Sc1": {"Vzz_1e21_V_per_m2": 0.13, "asymmetry": 0.0, "Vzz_axis": "along c", "isotope": "45Sc", "quadrupole_coupling_size_MHz": 0.666, "highest_NQR_line_MHz": 0.143}, "Sc2": {"Vzz_1e21_V_per_m2": 0.09, "asymmetry": 0.0, "Vzz_axis": "along c", "isotope": "45Sc", "quadrupole_coupling_size_MHz": 0.496, "highest_NQR_line_MHz": 0.106}, "Sc3": {"Vzz_1e21_V_per_m2": 0.12, "asymmetry": 0.0, "Vzz_axis": "along c", "isotope": "45Sc", "quadrupole_coupling_size_MHz": 0.615, "highest_NQR_line_MHz": 0.132}, "Ni1": {"Vzz_1e21_V_per_m2": -0.11, "asymmetry": 0.0, "isotope": "61Ni", "quadrupole_coupling_size_MHz": 0.447, "highest_NQR_line_MHz": 0.224}, "Ni2": {"Vzz_1e21_V_per_m2": -0.08, "asymmetry": 0.0, "isotope": "61Ni", "quadrupole_coupling_size_MHz": 0.312, "highest_NQR_line_MHz": 0.156}, "Zn": {"Vzz_1e21_V_per_m2": -0.47, "asymmetry": 0.0, "isotope": "67Zn", "quadrupole_coupling_size_MHz": 1.39, "highest_NQR_line_MHz": 0.418}}}, "ground_state": {"method": "r²SCAN", "program": "our DFT code", "energy_above_hull_meV_per_atom": 5, "magnetic_order": "none"}, "notes_on_the_results": {"notes": ["At Sc1, a coarser mesh of k-points changes the gradient by 29%.", "At Sc2, a coarser mesh of k-points changes the gradient by 40%.", "At Sc3, a coarser mesh of k-points changes the gradient by 7%.", "The gradient at Ni1 and Ni2 is less sure than the known error says. In our repeats of gradients over 0.3 × 10²¹ V/m² that passed our other checks, our DFT code's and VASP's sizes differed by over a quarter at 17 of 48 sites of Ni and 12 of 44 of Ir, against 4% of all others.", "At Ni1, Ni2 and Zn, a coarser mesh of k-points may change the gradient by up to a quarter, or by 0.04 × 10²¹ V/m² where it is small."]}, "run_times": {"this_property": ["Our DFT code, r²SCAN single point with electric field gradients (10 atoms, 2,592 k-points): 21 s on 16 vCPUs (AMD EPYC).", "Our DFT code, r²SCAN single point with electric field gradients (10 atoms, 1,176 k-points): 34 s on 4 vCPUs (AMD EPYC).", "Together these used 7.9 vCPU-minutes."]}}